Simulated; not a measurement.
{"formula": "Ca2ZnN2", "space_group": "C2/m", "property": "elastic stiffness", "method": {"name": "r²SCAN, from the stresses under strains of about 1% with the atoms relaxed, at 0 K", "program": "dft", "known_error": "In our tests of r²SCAN on semiconductors and insulators without moments, the bulk modulus was typically 6% from the measured one (167 crystals), and the shear modulus 4%, mostly too high (57)."}, "notes": ["The constants are the independent ones, in Voigt's notation, with x along a and y in the plane of a and b.", "The first three moduli are a polycrystal's, as Hill's means of Reuss's and Voigt's bounds, and they give the sound speeds and the Debye temperature. The hydrostatic bulk modulus is a single crystal's, in the limit of zero pressure. The minimum conductivity is Cahill's estimate of what vibrations alone would carry in the same solid fully disordered, at high temperature, and isn't the crystal's.", "An elastically stable crystal can still have unstable vibrations."], "structure": {"cell": {"a": 11.145, "b": 4.897, "c": 7.097, "beta": 122.49}, "sites": [["Ca", "4i", 0.0483, 0, 0.2596], ["Ca", "4i", 0.333, 0, 0.9421], ["Zn", "4i", 0.3606, 0, 0.3704], ["N", "4i", 0.1794, 0, 0.0918], ["N", "4i", 0.4653, 0, 0.6912]], "relaxed_in": "r²SCAN", "starting_structure": "a calculated one from the Alexandria database"}, "values": {"bulk_modulus_GPa": 67.9, "shear_modulus_GPa": 33.4, "young_modulus_GPa": 86.0, "poisson_ratio": 0.29, "elastically_stable": true, "elastic_constants_GPa": {"C11": 111, "C12": 48.5, "C13": 11.4, "C22": 174, "C23": 58.8, "C33": 146, "C44": 22.1, "C55": 22.9, "C66": 39.5, "C15": 9.0, "C25": -5.4, "C35": 17.3, "C46": 4.4}, "density_g_per_cm3": 3.53, "hydrostatic_bulk_modulus_GPa": 61.5, "bulk_modulus_bounds_GPa": [61.5, 74.3], "shear_modulus_bounds_GPa": [29.0, 37.7], "universal_anisotropy_index": 1.7, "bulk_over_shear_modulus": 2.03, "young_moduli_along_x_y_z_GPa": [91.1, 121, 108], "linear_compressibilities_along_x_y_z_per_TPa": [8.64, 0.76, 6.86], "longitudinal_sound_speed_km_per_s": 5.64, "transverse_sound_speed_km_per_s": 3.08, "mean_sound_speed_km_per_s": 3.43, "debye_temperature_K": 403, "minimum_lattice_thermal_conductivity_W_per_m_K": 1.0}, "ground_state": {"method": "r²SCAN", "program": "dft", "energy_above_hull_meV_per_atom": 100, "magnetic_order": "none"}, "notes_on_the_results": {"notes": ["The remaining notes are on the crystal's structure and ground state.", "The crystal lies 100 meV per atom above another structure of this formula, a measured one (COD 1005002) in space group I4/mmm.", "At its size, the gap in r²SCAN is typically 20 to 40% too narrow, by our tests, and can be under half the real one."]}, "run_times": {"this_property": ["r²SCAN relaxation in a fixed cell for the elastic constants, 9 runs (10 atoms, 360 k-points): from 9 s to 42 s (both of those: 5 steps) on 16 vCPUs, summing to 3.5 min."]}}